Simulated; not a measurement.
{"formula": "CaMg5Cl12", "space_group": "C2/m", "property": "band gap", "method": {"name": "HSE06, without phonons or spin–orbit coupling, but for the values that name the coupling", "program": "dft"}, "notes": ["Whether the gap is direct is left open, since the calculated cell is nearly 3 copies of a smaller one, whose bands it folds together."], "values": {"band_gap_eV": 6.84, "gap_type": null, "least_direct_gap_eV": null, "band_gap_with_spin_orbit_eV": 6.83}, "structure": {"cell": {"a": 6.402, "b": 11.088, "c": 11.845, "beta": 100.38}, "sites": [["Ca", "2a", 0, 0, 0], ["Mg", "2d", 0, 0.5, 0.5], ["Mg", "4g", 0, 0.3333, 0], ["Mg", "4h", 0, 0.1667, 0.5], ["Cl", "4i", 0.1275, 0, 0.3841], ["Cl", "4i", 0.3171, 0, 0.8787], ["Cl", "8j", 0.1287, 0.3336, 0.3853], ["Cl", "8j", 0.2192, 0.1788, 0.1213]], "relaxed_in": "r²SCAN+rVV10", "starting_structure": "a calculated one from the Alexandria database"}, "ground_state": {"method": "r²SCAN+rVV10", "program": "dft", "energy_above_hull_meV_per_atom": 17, "band_gap_eV": 6.2, "magnetic_order": "none"}, "notes_on_the_results": {"notes": ["The gap with spin–orbit coupling is HSE06's, less the 0.01 eV that the coupling takes from the gap in r²SCAN on this structure."], "on_the_method": {"known_error": "In our tests on 19 halides to which it gave over 6 eV, HSE06 was 2 eV narrower than the measured gap on average."}}, "run_times": {"this_property": ["HSE06 single point with band energies (18 atoms, 12 k-points, bands at 5 k-points): 28 s on 16 vCPUs (Intel Xeon).", "r²SCAN single point (18 atoms, 24 k-points): 12 s on 4 vCPUs (Intel Xeon).", "r²SCAN single point (18 atoms, 108 k-points): 9 s on 16 vCPUs (Intel Xeon).", "r²SCAN single point with band energies (18 atoms, 24 k-points, bands at 72 k-points): 10 s on 16 vCPUs (Intel Xeon).", "r²SCAN single point with band energies (18 atoms, 24 k-points, bands at 5 k-points): 20 s on 4 vCPUs (Intel Xeon).", "r²SCAN+SOC single point with band energies (18 atoms, 24 k-points, with a search for the band edges over many further k-points): 51 s on 16 vCPUs (Intel Xeon).", "Together these used 28 vCPU-minutes.", "Of these, the runs added for a study of the band edges with spin–orbit coupling (methods run: r²SCAN, r²SCAN+SOC) used 21 vCPU-minutes.", "A calculation may also rest on runs that weren't added for it."]}}